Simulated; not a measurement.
{"material": "Fm-3m YSe(100) on Pm-3m PrHg(100)", "family": "joints between two conductors", "design": {"substrate": "PrHg", "film": "YSe", "fit": 1}, "method": "One abrupt interface between two stoichiometric slabs in vacuum, at 0 K, with the film strained to the substrate. Indices are on the axes of each space group's standard setting. Each crystal was relaxed beforehand in r²SCAN+rVV10 in VASP. The learned potential PET-MAD ranked its faces and endings, and with D3 chose the arrangement, and but for magnetic metals and some other magnets set the film's thinning and inner displacements and each slab's far face, which DFT holds as they are. r²SCAN+rVV10 in our DFT code (PAW, 480 eV, dipole correction) relaxed up to 6 Å on each side of the interface, and the same atoms of each slab alone, for up to three pairs of endings. The values are those of the pair with the highest work of separation less the cost of its two cuts, which is the potential's less what the bare slabs gain in DFT.", "check_against_measurements": {"summary": "The works were compared with published values for 30 pairs. The 6 pairs of solid elements, whose values rest on estimated surface energies, were 0.27 J/m² off (root mean square), but the 24 of a metal on a carbide, nitride or boride, mostly measured as liquid drops and then raised by 28% (the median by which the solid metals' calculated surface energies exceed their liquids' measured surface tensions), were 1.3 J/m² too high on average, and their differences hardly beat predicting none (1.15 against 1.26 J/m²). The work functions of 41 faces, nearly all of elements, were 0.31 eV off, and 0.11 eV too low on average. Works between other compounds, and the distance, are unchecked. About a fifth of the library was added after this comparison: most of its magnets, ordered alloys and semimetals, every crystal of over 24 atoms, and those with Pr, Nd or a noble gas.", "properties": {"work of separation": {"bar": "missed, with an error in a change of 1.18 J/m², against a bar of 0.45 and 1.44 for predicting no change", "least_change_taken_as_resolved": "1.45 J/m²"}, "contact potential": {"bar": "missed, with an error in a change of 0.41 eV, against a bar of 0.30 and 0.82 for predicting no change", "least_change_taken_as_resolved": "0.45 eV"}}}, "warnings": ["The 4f electrons of Pr are held in the core, as for a trivalent atom, by pslibrary's PAW files with an added f projector that was set by agreement with VASP.", "Nothing tests how far the two crystals would react in time, or whether this interface could be grown. Other faces, endings or oxygen contents can give very different values."], "substrate": {"formula": "PrHg", "space_group": "Pm-3m", "lattice_lengths_A": [3.825, 3.825, 3.825], "face": "(100)", "cells_in_the_ending": 1, "outer_planes_before_relaxing": "Pr, Hg at 1.9 Å", "on_the_relaxed_bare_face": "each element's outermost atom lies at a depth of 0.0 Å for Pr and 1.7 Å for Hg", "bare_work_function_eV": 3.13}, "film": {"formula": "YSe", "space_group": "Fm-3m", "lattice_lengths_A": [5.742, 5.742, 5.742], "face": "(100)", "cells_in_the_ending": 1, "outer_planes_before_relaxing": "YSe, YSe at 2.9 Å", "on_the_relaxed_bare_face": "each element's outermost atom lies at a depth of 0.0 Å for Se and 0.5 Å for Y", "note": "The lattice lengths are the unstrained crystal's, and the bare levels the strained film's.", "bare_work_function_eV": 2.73}, "fit": "8 cells of YSe(100) on 9 of PrHg(100), with [010] along [010], in 131.7 Å² and 152 atoms; the film is strained by −0.1% and −0.1% in the plane and +0.2% along its normal", "values": {"work_of_separation_J_per_m2": 1.21, "shortest_distance_across_A": 2.95, "contact_potential_eV": -0.4}, "standard_errors": {}, "definitions": {"work_of_separation_J_per_m2": "The energy to part the interface into two relaxed slabs, with the film still strained.", "shortest_distance_across_A": "The shortest distance between an atom of the substrate and one of the film.", "contact_potential_eV": "The film's work function less the substrate's, on the bare faces that join."}, "search": ["the learned potential PET-MAD, with D3's dispersion, relaxed 32 placings of 2 pairs of endings, and has a work of separation of 1.18 J/m² for this one", "PrHg ends, before relaxing and in one cell of its face, in Pr, Hg at 1.9 Å", "YSe ends, before relaxing and in one cell of its face, in YSe, YSe at 2.9 Å", "the potential has no spin, and was given La in place of Pr"], "other_endings": ["in the same DFT with PrHg ending in Hg, Pr at 1.9 Å, which ranks 0.11 J/m² behind: contact potential −1.45 eV and work of separation 1.14 J/m², with a bare work function of 4.18 eV for PrHg and Se–Hg nearest across (its joined cell's furthest atom, of Pr, moved 1.43 Å; less sure, for a rearranged joined cell)"], "bonding": "shortest distance across 2.95 Å (Se–Pr, the film's atom first); contacts within 1.17 times their covalent radii and 0.7 Å of both atoms' shortest: Se–Pr 9.1 per nm² at 2.95–3.35 Å, Y–Pr 3.8 per nm² at 3.54–3.67 Å", "structure": {"cell_A": [[11.475, 0.0, 0.0], [0.0, 11.475, 0.0], [0.0, 0.0, 43.2]], "symbols": "Hg Pr Hg Pr Hg Pr Hg Pr Hg Pr Hg Pr Hg Pr Hg Pr Hg Pr Hg Pr Hg Pr Hg Pr Hg Pr Hg Pr Hg Pr Hg Pr Hg Pr Hg Pr Hg Pr Hg Pr Hg Pr Hg Pr Hg Pr Hg Pr Hg Pr Hg Pr Hg Pr Hg Pr Hg Pr Hg Pr Hg Pr Hg Pr Hg Pr Hg Pr Hg Pr Hg Pr Y Se Y Se Y Se Y Se Y Se Y Se Y Se Y Se Y Se Y Se Y Se Y Se Y Se Y Se Y Se Y Se Y Se Y Se Y Se Y Se Y Se Y Se Y Se Y Se Y Se Y Se Y Se Y Se Y Se Y Se Y Se Y Se Y Se Y Se Y Se Y Se Y Se Y Se Y Se Y Se", "substrate_atoms": 72, "positions_from_the_learned_potential_A": [[1.92, 1.9, 7.42], [0.01, 11.47, 9.24], [1.92, 1.92, 11.21], [0.0, 0.0, 13.22], [1.91, 1.91, 15.13], [0.01, 0.03, 17.09], [1.91, 1.9, 19.0], [0.1, 0.14, 21.13], [1.92, 5.73, 7.42], [0.01, 3.82, 9.24], [1.92, 5.74, 11.21], [0.0, 3.83, 13.22], [1.91, 5.74, 15.13], [0.02, 3.8, 17.11], [1.9, 5.9, 19.41], [0.13, 3.66, 21.16], [1.92, 9.55, 7.42], [0.01, 7.64, 9.24], [1.92, 9.57, 11.21], [0.0, 7.65, 13.22], [1.91, 9.56, 15.13], [0.0, 7.65, 17.18], [1.93, 9.41, 19.37], [11.15, 7.68, 21.26], [5.75, 1.9, 7.42], [3.83, 11.47, 9.24], [5.75, 1.92, 11.21], [3.83, 0.0, 13.22], [5.74, 1.91, 15.13], [3.79, 0.02, 17.08], [5.89, 1.9, 19.38], [3.68, 0.13, 21.14], [5.75, 5.73, 7.42], [3.83, 3.82, 9.24], [5.75, 5.74, 11.21], [3.83, 3.83, 13.22], [5.74, 5.74, 15.13], [3.79, 3.79, 17.09], [5.52, 5.52, 19.12], [3.67, 3.68, 21.15], [5.75, 9.55, 7.42], [3.83, 7.64, 9.24], [5.75, 9.57, 11.21], [3.83, 7.65, 13.22], [5.74, 9.56, 15.13], [3.81, 7.64, 17.18], [5.52, 9.76, 19.1], [4.19, 7.64, 21.26], [9.57, 1.9, 7.42], [7.66, 11.47, 9.24], [9.57, 1.92, 11.21], [7.65, 0.0, 13.22], [9.56, 1.91, 15.13], [7.64, 0.01, 17.18], [9.37, 1.9, 19.39], [7.62, 11.09, 21.26], [9.57, 5.73, 7.42], [7.66, 3.82, 9.24], [9.57, 5.74, 11.21], [7.65, 3.83, 13.22], [9.56, 5.74, 15.13], [7.65, 3.82, 17.18], [9.78, 5.53, 19.16], [7.62, 4.14, 21.26], [9.57, 9.55, 7.42], [7.66, 7.64, 9.24], [9.57, 9.57, 11.21], [7.65, 7.65, 13.22], [9.56, 9.56, 15.13], [7.64, 7.64, 17.01], [9.75, 9.76, 19.11], [7.63, 7.64, 20.14], [4.77, 4.74, 35.38], [4.77, 1.87, 35.78], [4.77, 1.86, 32.8], [4.77, 4.73, 32.65], [4.77, 4.73, 29.86], [4.77, 1.86, 29.86], [4.77, 1.87, 26.86], [4.77, 4.73, 27.06], [4.79, 4.76, 24.28], [4.75, 1.87, 23.88], [10.51, 4.74, 35.38], [10.51, 1.87, 35.78], [10.51, 1.86, 32.8], [10.51, 4.73, 32.65], [10.51, 4.73, 29.86], [10.51, 1.86, 29.86], [10.52, 1.87, 26.86], [10.51, 4.73, 27.06], [10.48, 4.76, 24.28], [10.53, 1.87, 23.88], [1.9, 1.87, 35.38], [1.9, 10.47, 35.78], [1.9, 10.47, 32.8], [1.9, 1.86, 32.65], [1.9, 1.86, 29.86], [1.9, 10.47, 29.86], [1.9, 10.47, 26.85], [1.9, 1.86, 27.04], [1.9, 1.84, 24.22], [1.9, 10.47, 23.87], [4.77, 10.47, 35.38], [4.77, 7.6, 35.78], [4.77, 7.6, 32.8], [4.77, 10.47, 32.65], [4.77, 10.47, 29.86], [4.77, 7.6, 29.86], [4.76, 7.6, 27.0], [4.77, 10.48, 27.05], [4.79, 10.46, 24.27], [4.78, 7.61, 24.19], [7.64, 1.87, 35.38], [7.64, 10.47, 35.78], [7.64, 10.47, 32.8], [7.64, 1.86, 32.65], [7.64, 1.86, 29.86], [7.64, 10.47, 29.86], [7.65, 10.49, 27.01], [7.64, 1.87, 27.02], [7.64, 1.88, 24.22], [7.64, 10.48, 24.19], [10.51, 10.47, 35.38], [10.51, 7.6, 35.78], [10.51, 7.6, 32.8], [10.51, 10.47, 32.65], [10.51, 10.47, 29.86], [10.51, 7.6, 29.86], [10.53, 7.6, 27.0], [10.52, 10.47, 27.05], [10.49, 10.45, 24.27], [10.51, 7.61, 24.18], [1.9, 7.61, 35.38], [1.9, 4.74, 35.78], [1.9, 4.73, 32.8], [1.9, 7.6, 32.65], [1.9, 7.6, 29.86], [1.9, 4.73, 29.86], [1.9, 4.72, 26.87], [1.9, 7.6, 27.03], [1.91, 7.57, 24.23], [1.9, 4.69, 23.9], [7.64, 7.61, 35.38], [7.64, 4.74, 35.78], [7.64, 4.73, 32.8], [7.64, 7.6, 32.65], [7.64, 7.6, 29.86], [7.64, 4.73, 29.86], [7.64, 4.72, 27.0], [7.64, 7.61, 26.92], [7.65, 7.62, 23.89], [7.64, 4.75, 24.19]], "relaxed_positions_A": [[1.92, 1.9, 7.42], [0.01, 11.47, 9.24], [1.92, 1.92, 11.21], [0.0, 0.0, 13.22], [1.91, 1.91, 15.13], [0.0, 0.0, 17.0], [1.91, 1.91, 18.75], [0.07, 0.07, 20.75], [1.92, 5.73, 7.42], [0.01, 3.82, 9.24], [1.92, 5.74, 11.21], [0.0, 3.83, 13.22], [1.91, 5.74, 15.13], [0.0, 3.83, 17.0], [1.91, 5.88, 19.08], [0.08, 3.75, 20.76], [1.92, 9.55, 7.42], [0.01, 7.64, 9.24], [1.92, 9.57, 11.21], [0.0, 7.65, 13.22], [1.91, 9.56, 15.13], [0.0, 7.64, 17.02], [1.91, 9.44, 19.04], [11.26, 7.67, 20.85], [5.75, 1.9, 7.42], [3.83, 11.47, 9.24], [5.75, 1.92, 11.21], [3.83, 0.0, 13.22], [5.74, 1.91, 15.13], [3.83, -0.0, 17.0], [5.86, 1.91, 19.05], [3.75, 0.07, 20.75], [5.75, 5.73, 7.42], [3.83, 3.82, 9.24], [5.75, 5.74, 11.21], [3.83, 3.83, 13.22], [5.74, 5.74, 15.13], [3.82, 3.83, 17.0], [5.6, 5.61, 18.91], [3.74, 3.75, 20.76], [5.75, 9.55, 7.42], [3.83, 7.64, 9.24], [5.75, 9.57, 11.21], [3.83, 7.65, 13.22], [5.74, 9.56, 15.13], [3.82, 7.64, 17.02], [5.62, 9.69, 18.88], [4.04, 7.67, 20.86], [9.57, 1.9, 7.42], [7.66, 11.47, 9.24], [9.57, 1.92, 11.21], [7.65, 0.0, 13.22], [9.56, 1.91, 15.13], [7.65, 0.02, 17.02], [9.44, 1.91, 19.05], [7.65, 11.25, 20.85], [9.57, 5.73, 7.42], [7.66, 3.82, 9.24], [9.57, 5.74, 11.21], [7.65, 3.83, 13.22], [9.56, 5.74, 15.13], [7.65, 3.83, 17.02], [9.7, 5.6, 18.92], [7.65, 4.02, 20.85], [9.57, 9.55, 7.42], [7.66, 7.64, 9.24], [9.57, 9.57, 11.21], [7.65, 7.65, 13.22], [9.56, 9.56, 15.13], [7.65, 7.65, 16.92], [9.68, 9.69, 18.88], [7.65, 7.64, 20.23], [4.78, 4.74, 35.06], [4.78, 1.87, 35.46], [4.78, 1.87, 32.49], [4.78, 4.74, 32.34], [4.78, 4.74, 29.55], [4.78, 1.87, 29.55], [4.77, 1.87, 26.4], [4.77, 4.73, 26.76], [4.79, 4.75, 23.99], [4.75, 1.87, 23.35], [10.51, 4.74, 35.06], [10.51, 1.87, 35.46], [10.52, 1.87, 32.49], [10.52, 4.74, 32.34], [10.52, 4.74, 29.55], [10.52, 1.87, 29.55], [10.52, 1.87, 26.4], [10.52, 4.73, 26.76], [10.51, 4.75, 23.99], [10.55, 1.87, 23.35], [1.91, 1.87, 35.06], [1.91, 10.48, 35.46], [1.91, 10.47, 32.49], [1.91, 1.87, 32.34], [1.91, 1.87, 29.55], [1.91, 10.48, 29.55], [1.91, 10.48, 26.39], [1.91, 1.87, 26.72], [1.91, 1.85, 23.88], [1.91, 10.48, 23.34], [4.78, 10.48, 35.06], [4.78, 7.61, 35.46], [4.78, 7.6, 32.49], [4.78, 10.48, 32.34], [4.78, 10.48, 29.55], [4.78, 7.61, 29.55], [4.75, 7.6, 26.58], [4.77, 10.48, 26.76], [4.79, 10.47, 23.98], [4.77, 7.61, 23.72], [7.64, 1.87, 35.06], [7.64, 10.48, 35.46], [7.65, 10.47, 32.49], [7.65, 1.87, 32.34], [7.65, 1.87, 29.55], [7.65, 10.48, 29.55], [7.65, 10.51, 26.58], [7.65, 1.87, 26.76], [7.65, 1.87, 23.98], [7.65, 10.49, 23.71], [10.51, 10.48, 35.06], [10.51, 7.61, 35.46], [10.52, 7.6, 32.49], [10.52, 10.48, 32.34], [10.52, 10.48, 29.55], [10.52, 7.61, 29.55], [10.55, 7.6, 26.58], [10.52, 10.48, 26.76], [10.5, 10.47, 23.98], [10.53, 7.61, 23.72], [1.91, 7.61, 35.06], [1.91, 4.74, 35.46], [1.91, 4.74, 32.49], [1.91, 7.61, 32.34], [1.91, 7.61, 29.55], [1.91, 4.74, 29.55], [1.91, 4.73, 26.4], [1.91, 7.61, 26.76], [1.91, 7.57, 23.98], [1.91, 4.69, 23.36], [7.64, 7.61, 35.06], [7.64, 4.74, 35.46], [7.65, 4.74, 32.49], [7.65, 7.61, 32.34], [7.65, 7.61, 29.55], [7.65, 4.74, 29.55], [7.65, 4.7, 26.58], [7.65, 7.61, 26.73], [7.65, 7.61, 23.91], [7.65, 4.73, 23.72]], "largest_force_eV_per_A": 0.058}, "run_times": ["structure search with the learned potential PET-MAD and D3 (152 atoms): 144 s on 16 vCPUs (AMD EPYC).", "r²SCAN+rVV10 relaxation of a slab in our DFT code, 3 runs (80 to 152 atoms): 225 to 1,494 s each on 16 vCPUs (Intel Xeon).", "r²SCAN+rVV10 single point of a slab in our DFT code, 2 runs (152 atoms): 703 to 953 s each on 60 vCPUs (Intel Xeon).", "r²SCAN+rVV10 relaxation of a slab in our DFT code, 2 runs (72 atoms): 607 to 925 s each on 16 vCPUs (Intel Xeon).", "r²SCAN+rVV10 single point of a slab in our DFT code, 2 runs (72 atoms): 803 to 1,308 s each on 16 vCPUs (Intel Xeon).", "r²SCAN+rVV10 single point of a slab in our DFT code (80 atoms): 309 s on 16 vCPUs (Intel Xeon)."]}